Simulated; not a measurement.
{"material": "amorphous Fe₆₉P₂₄Co₇", "nominal_atomic_percent": {"Co": 7.0, "Fe": 69.0, "P": 24.0}, "how_its_cells_were_made": "The learned potential PET-OMat-S 1.0 cooled 4 melts of about 100 atoms (starting temperature 1500 to 1700 K) at 16 to 18 K/ps, with its pressure corrected to DFT's, to 45% of their starting temperature, and then to 300 K in a few ps. VASP, in r²SCAN at one k-point, with collinear spin from a ferromagnetic start, then relaxed each glass's atoms and volume at 0 K. So fast a quench leaves more disorder than a real glass has, and the composition may really crystallise or unmix.", "cell": "Number 1 of 4. One cell's values scatter about the glass's.", "atoms_in_the_cell": {"Co": 7, "Fe": 67, "P": 23}, "structure": {"method": "A learned potential's quench, relaxed in r²SCAN by VASP.", "cubic_cell_side_angstrom": 10.426, "positions_angstrom": {"Co": [[0.34, 2.8, 1.28], [4.0, 5.8, 0.57], [7.43, 1.91, 2.95], [8.17, 4.56, 3.59], [4.08, 9.92, 5.39], [9.42, 0.26, 2.74], [10.11, 8.11, 7.98]], "Fe": [[10.06, 4.57, 5.93], [1.35, 9.31, 6.47], [5.81, 3.73, 3.89], [6.54, 2.71, 0.59], [3.79, 10.24, 2.48], [1.34, 7.15, 0.16], [2.26, 8.93, 4.06], [5.02, 8.03, 7.26], [1.33, 1.04, 3.11], [0.85, 7.12, 5.53], [2.71, 3.56, 10.35], [1.47, 1.04, 7.49], [8.32, 5.77, 7.99], [7.15, 10.03, 1.45], [7.1, 7.17, 5.75], [3.08, 4.16, 3.9], [7.58, 8.22, 7.98], [5.58, 1.78, 8.38], [6.5, 4.17, 8.58], [9.79, 2.27, 6.95], [6.35, 4.98, 1.5], [9.62, 8.45, 1.43], [9.99, 5.4, 1.81], [2.17, 0.96, 0.32], [0.89, 7.17, 2.75], [4.09, 4.04, 7.94], [6.36, 6.36, 9.8], [9.16, 6.7, 4.04], [8.78, 9.9, 9.58], [0.27, 2.07, 9.45], [7.3, 4.75, 5.81], [10.26, 0.68, 5.16], [1.59, 3.57, 7.91], [7.64, 0.41, 7.44], [4.93, 8.05, 4.06], [3.24, 7.69, 1.93], [5.88, 10.3, 3.57], [1.04, 9.53, 9.37], [2.82, 6.52, 4.09], [1.48, 9.38, 1.7], [7.99, 6.65, 1.65], [5.78, 9.36, 9.38], [8.32, 2.57, 5.1], [3.37, 10.04, 8.47], [4.83, 5.75, 5.4], [4.35, 3.59, 1.85], [5.92, 1.59, 5.45], [0.61, 4.79, 10.1], [3.79, 1.8, 4.01], [3.98, 7.64, 9.59], [9.35, 6.9, 9.92], [3.71, 1.64, 6.7], [6.59, 6.24, 3.66], [2.42, 5.28, 6.34], [6.63, 9.42, 5.68], [9.14, 9.0, 5.75], [2.04, 5.09, 1.87], [8.65, 1.54, 0.73], [10.21, 3.08, 3.67], [1.53, 2.92, 5.45], [8.23, 2.33, 8.95], [4.61, 1.06, 0.2], [8.47, 4.48, 10.26], [7.65, 8.56, 3.49], [2.22, 7.66, 7.95], [0.52, 5.93, 7.92], [5.7, 7.84, 1.6]], "P": [[4.5, 5.8, 2.79], [7.22, 2.74, 7.02], [0.94, 5.17, 4.12], [3.48, 9.45, 0.35], [7.51, 8.22, 0.03], [9.23, 6.82, 6.36], [5.0, 4.06, 10.13], [6.89, 0.8, 9.92], [4.21, 3.5, 5.68], [2.38, 2.65, 2.06], [2.6, 5.61, 8.99], [5.28, 10.33, 7.19], [3.16, 1.97, 8.84], [6.04, 6.04, 7.45], [5.39, 1.66, 2.32], [9.71, 4.03, 8.33], [0.01, 0.35, 0.71], [3.21, 7.77, 5.9], [7.98, 0.4, 4.5], [2.2, 0.67, 5.2], [9.9, 10.35, 7.56], [10.29, 8.91, 3.76], [8.65, 3.44, 1.83]]}}, "density": {"method": "The volume that VASP's r²SCAN gave after the learned potential's quench.", "known_error": "Against 31 measured amorphous metals it was 3% high on average, and its root-mean-square error in a change was 9%.", "g_per_cm3": 7.13}}